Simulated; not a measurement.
{"material": "amorphous Si₀.₈Sc₀.₂O₁.₉ on Si", "family": "amorphous insulators on silicon, germanium and other cubic channels", "design": {"channel": "Si", "host": "Si", "guest": "Sc", "share": 0.2, "nitrogen": 0}, "what": "one cell of amorphous Si₀.₈Sc₀.₂O₁.₉", "formula": "Sc8O76Si32", "method": "Quenched from the melt with the learned potential PET-MAD, which also gave the vibrations, and relaxed with its cell in r²SCAN (our DFT code). The gap with vibrations is from one snapshot, so its difference from the gap at rest is noisy. A gap is at Γ. It passes over one filled level for every 20 anions, and up to as many empty ones that are spread over fewer than ten atoms. The optical permittivity is from r²SCAN in VASP.", "check_against_measurements": {"summary": "This method failed its check, against internal photoemission from one group on 12 channels and photoemission from seven groups on silicon. Between channels, a change in the insulator's conduction edge over the channel's valence edge was 0.68 eV off (root mean square), where 0.5 was allowed and predicting no change gives 0.70. A change of insulator was 0.69 eV off for electrons, against 0.64, and 0.87 for holes, against 0.92. Without silica, both were about twice as far off as predicting no change. Against internal photoemission, the conduction edges of insulators other than silica lay 0.5 eV too low on silicon, on average, and 0.5 eV too high on germanium. Barriers for holes were 0.7 eV too high on average, and Al₂O₃'s and HfO₂'s on silicon 0.9 to 2.3 eV too high. Nine of the alloy channels weren't compared, SiGe among them. The channel's gap, which the barrier for electrons subtracts, is unchecked, as are the density, the permittivity and the bonds.", "properties": {}}, "caveats": ["By our own rule, a cell is partly crystallised if its cations' strongest Bragg peak is over half a perfect crystal's. Glassy ones have 0.15 to 0.4 of it, and some lie between.", "The hybrid's gaps of these glasses can miss those of real films by about 2 eV either way. Silica's is 9.9 eV against a measured 8.9 (Afanas'ev and Stesmans, 2000)."], "quench_ps": 13.8, "partly_crystallised": false, "density_g_cm3": 2.367, "optical_permittivity_zz": 2.335, "gap_ev": {"r2scan": 5.177, "hse06": 6.603, "dielectric_dependent_pbe0": 9.088, "dielectric_dependent_pbe0_with_vibrations": 8.959}, "cations": {"Sc": {"anions_around": 5.0, "median_bond_angstrom": 2.088}, "Si": {"anions_around": 4.0, "median_bond_angstrom": 1.624}}, "largest_force_left_ev_angstrom": 0.034, "structure_from_learned_potential": {"lattice_angstrom": [[12.025, 0.0, 0.0], [0.0, 12.025, 0.0], [0.0, 0.0, 12.025]], "sites_fractional": [["O", 0.4659, 0.5564, 0.7186], ["Si", 0.9934, 0.3146, 0.5941], ["O", 0.0039, 0.0431, 0.0649], ["Si", 0.1994, 0.304, 0.7084], ["Si", 0.291, 0.0215, 0.9172], ["O", 0.6296, 0.2883, 0.2202], ["O", 0.9061, 0.6234, 0.6166], ["Si", 0.5395, 0.196, 0.2509], ["Sc", 0.1777, 0.7881, 0.1515], ["O", 0.7313, 0.0543, 0.9874], ["O", 0.7971, 0.5377, 0.7827], ["O", 0.9471, 0.8341, 0.5883], ["O", 0.1524, 0.9015, 0.6149], ["O", 0.4954, 0.753, 0.9721], ["Si", 0.5994, 0.2127, 0.7057], ["O", 0.743, 0.6999, 0.271], ["O", 0.5338, 0.6537, 0.3249], ["Si", 0.7058, 0.1722, 0.9244], ["O", 0.9898, 0.873, 0.1943], ["O", 0.7703, 0.7724, 0.7007], ["O", 0.4643, 0.1668, 0.1416], ["Si", 0.322, 0.9139, 0.3549], ["O", 0.2601, 0.9921, 0.4463], ["Si", 0.6179, 0.7273, 0.0216], ["O", 0.1123, 0.378, 0.2618], ["O", 0.2011, 0.3807, 0.0491], ["Si", 0.7271, 0.3674, 0.2713], ["Sc", 0.0907, 0.5669, 0.6156], ["O", 0.2239, 0.3024, 0.8419], ["Si", 0.963, 0.9354, 0.3127], ["O", 0.9402, 0.6786, 0.3609], ["Sc", 0.2946, 0.5833, 0.7645], ["Si", 0.0684, 0.8419, 0.5306], ["O", 0.7955, 0.2623, 0.9531], ["O", 0.2033, 0.4411, 0.6738], ["Si", 0.6594, 0.8366, 0.74], ["O", 0.1412, 0.6775, 0.2693], ["O", 0.3503, 0.7097, 0.65], ["O", 0.3964, 0.9392, 0.631], ["O", 0.5307, 0.0379, 0.4882], ["Si", 0.0865, 0.1452, 0.0395], ["O", 0.3174, 0.3253, 0.2159], ["Si", 0.8469, 0.7464, 0.5977], ["O", 0.875, 0.2612, 0.5674], ["Si", 0.5154, 1.0, 0.6157], ["O", 0.5093, 0.1144, 0.6843], ["Si", 0.6386, 0.6174, 0.2479], ["Si", 0.8239, 0.7494, 0.3621], ["O", 0.2606, 0.9875, 0.7895], ["O", 0.3074, 0.7208, 0.0858], ["O", 0.5279, 0.6993, 0.5327], ["O", 0.6926, 0.1614, 0.7894], ["Si", 0.1924, 0.3185, 0.1683], ["Si", 0.4617, 0.193, 0.0092], ["O", 0.1059, 0.7119, 0.4985], ["O", 0.4012, 0.3124, 0.9794], ["O", 0.7738, 0.7345, 0.4864], ["O", 0.8444, 0.8827, 0.3479], ["O", 0.5839, 0.8597, 0.3802], ["Si", 0.7498, 0.5445, 0.9132], ["O", 0.0236, 0.2555, 0.0079], ["O", 0.5572, 0.7495, 0.7432], ["O", 0.3098, 0.7297, 0.8614], ["O", 0.0952, 0.5267, 0.4277], ["O", 0.425, 0.9824, 0.3023], ["O", 0.8718, 0.8861, 0.9955], ["O", 0.0908, 0.8381, 0.0176], ["O", 0.2696, 0.2093, 0.6448], ["O", 0.3317, 0.4838, 0.8928], ["Si", 0.7556, 0.3183, 0.5324], ["Si", 0.3621, 0.7758, 0.9784], ["Si", 0.743, 0.9219, 0.9758], ["O", 0.6366, 0.4736, 0.9181], ["O", 0.1867, 0.0917, 0.9663], ["O", 0.6741, 0.4924, 0.2751], ["O", 0.399, 0.101, 0.9351], ["O", 0.5854, 0.2125, 0.9689], ["O", 0.6066, 0.0844, 0.2932], ["Sc", 0.503, 0.4388, 0.8451], ["Si", 0.9874, 0.9093, 0.0596], ["Si", 0.0714, 0.6532, 0.3755], ["Si", 0.1395, 0.4006, 0.3932], ["O", 0.2741, 0.3924, 0.4151], ["O", 0.6031, 0.6381, 0.1211], ["O", 0.9936, 0.0639, 0.3084], ["O", 0.152, 0.6661, 0.719], ["O", 0.4584, 0.2447, 0.352], ["O", 0.1554, 0.1844, 0.1584], ["O", 0.9657, 0.4391, 0.6522], ["O", 0.7597, 0.4453, 0.5856], ["O", 0.0541, 0.8941, 0.4079], ["O", 0.7448, 0.3291, 0.4011], ["O", 0.532, 0.3171, 0.7506], ["Si", 0.8459, 0.5084, 0.6653], ["Sc", 0.2574, 0.8223, 0.7283], ["Sc", 0.2672, 0.0464, 0.6152], ["Si", 0.3306, 0.2863, 0.3453], ["O", 0.064, 0.3298, 0.48], ["O", 0.3274, 0.9084, 0.9822], ["O", 0.6695, 0.8468, 0.0615], ["O", 0.6913, 0.8947, 0.8543], ["O", 0.2389, 0.1935, 0.3708], ["O", 0.849, 0.5029, 0.9895], ["O", 0.7071, 0.6736, 0.9343], ["Si", 0.4813, 0.678, 0.6578], ["Sc", 0.1586, 0.0701, 0.3105], ["O", 0.2296, 0.9161, 0.2543], ["O", 0.3742, 0.795, 0.3971], ["Sc", 0.8887, 0.3517, 0.0438], ["Si", 0.544, 0.9893, 0.3648], ["Si", 0.2828, 0.3687, 0.9428], ["Si", 0.504, 0.752, 0.4101], ["O", 0.6596, 0.2454, 0.588], ["O", 0.6242, 0.929, 0.6495], ["O", 0.0699, 0.2598, 0.6877], ["O", 0.8371, 0.3581, 0.2002]]}, "structure_after_r2scan": {"lattice_angstrom": [[12.107, 0.343, -0.042], [0.343, 11.891, -0.122], [-0.042, -0.122, 12.068]], "sites_fractional": [["O", 0.4611, 0.572, 0.7231], ["Si", 0.0035, 0.3088, 0.5789], ["O", 0.0134, 0.0418, 0.0643], ["Si", 0.2045, 0.2982, 0.7004], ["Si", 0.2973, 0.0121, 0.9164], ["O", 0.6402, 0.2744, 0.2136], ["O", 0.9054, 0.6187, 0.6136], ["Si", 0.5488, 0.1869, 0.2401], ["Sc", 0.1797, 0.789, 0.1603], ["O", 0.7141, 0.0579, 0.9919], ["O", 0.8074, 0.5301, 0.7833], ["O", 0.9401, 0.8331, 0.6045], ["O", 0.1415, 0.9003, 0.6259], ["O", 0.492, 0.7446, 0.972], ["Si", 0.6191, 0.2214, 0.7062], ["O", 0.742, 0.6936, 0.2777], ["O", 0.5351, 0.6539, 0.332], ["Si", 0.6992, 0.1795, 0.9315], ["O", 0.9959, 0.8786, 0.2001], ["O", 0.7608, 0.7559, 0.7022], ["O", 0.4774, 0.1554, 0.1304], ["Si", 0.3156, 0.9246, 0.3637], ["O", 0.2369, 0.9957, 0.4514], ["Si", 0.6163, 0.7275, 0.0228], ["O", 0.1128, 0.3863, 0.2544], ["O", 0.1882, 0.389, 0.0407], ["Si", 0.7274, 0.3596, 0.2689], ["Sc", 0.0878, 0.5609, 0.6132], ["O", 0.2107, 0.3043, 0.8352], ["Si", 0.9568, 0.9398, 0.3185], ["O", 0.9415, 0.6816, 0.3594], ["Sc", 0.2922, 0.5789, 0.7642], ["Si", 0.0578, 0.8434, 0.5418], ["O", 0.7789, 0.264, 0.9855], ["O", 0.2053, 0.4348, 0.6644], ["Si", 0.6572, 0.8385, 0.7419], ["O", 0.1467, 0.6853, 0.2809], ["O", 0.3359, 0.7327, 0.6674], ["O", 0.4165, 0.9639, 0.6044], ["O", 0.5674, 0.0567, 0.4871], ["Si", 0.0882, 0.1439, 0.0318], ["O", 0.3158, 0.3234, 0.2026], ["Si", 0.8432, 0.7458, 0.6011], ["O", 0.8892, 0.2561, 0.5486], ["Si", 0.5349, 0.0172, 0.6092], ["O", 0.5319, 0.1249, 0.691], ["Si", 0.6379, 0.6169, 0.2511], ["Si", 0.8224, 0.7536, 0.3613], ["O", 0.2688, 0.9729, 0.7896], ["O", 0.313, 0.7167, 0.0984], ["O", 0.5122, 0.7058, 0.5408], ["O", 0.7116, 0.1769, 0.7967], ["Si", 0.1906, 0.3238, 0.1578], ["Si", 0.4588, 0.1816, 0.0011], ["O", 0.1004, 0.7113, 0.5072], ["O", 0.3733, 0.2882, 0.9855], ["O", 0.7761, 0.7461, 0.4865], ["O", 0.8376, 0.8868, 0.3385], ["O", 0.5762, 0.859, 0.389], ["Si", 0.7545, 0.5422, 0.9111], ["O", 0.0182, 0.2507, 0.9916], ["O", 0.547, 0.768, 0.7482], ["O", 0.2977, 0.7134, 0.8768], ["O", 0.0966, 0.528, 0.4278], ["O", 0.4177, 0.9992, 0.3317], ["O", 0.8672, 0.8929, 0.0094], ["O", 0.0882, 0.8287, 0.0214], ["O", 0.2854, 0.201, 0.6472], ["O", 0.3341, 0.4707, 0.8859], ["Si", 0.7649, 0.3145, 0.5269], ["Si", 0.3589, 0.7647, 0.9865], ["Si", 0.7372, 0.924, 0.9801], ["O", 0.6433, 0.4751, 0.9124], ["O", 0.1923, 0.0907, 0.9604], ["O", 0.6681, 0.486, 0.2677], ["O", 0.4095, 0.0787, 0.9308], ["O", 0.57, 0.2226, 0.9487], ["O", 0.6068, 0.0675, 0.2817], ["Sc", 0.5097, 0.449, 0.8392], ["Si", 0.9874, 0.9093, 0.0654], ["Si", 0.0722, 0.6577, 0.3803], ["Si", 0.1442, 0.4019, 0.3854], ["O", 0.2781, 0.3918, 0.4044], ["O", 0.6051, 0.6442, 0.1251], ["O", 0.9856, 0.0688, 0.3159], ["O", 0.1427, 0.6573, 0.726], ["O", 0.465, 0.2444, 0.3365], ["O", 0.1506, 0.1909, 0.1496], ["O", 0.9721, 0.432, 0.6451], ["O", 0.7663, 0.4429, 0.5825], ["O", 0.0369, 0.8925, 0.42], ["O", 0.7387, 0.3245, 0.3988], ["O", 0.5485, 0.3347, 0.7366], ["Si", 0.851, 0.5043, 0.6626], ["Sc", 0.2176, 0.8123, 0.7566], ["Sc", 0.27, 0.036, 0.6185], ["Si", 0.3356, 0.284, 0.3304], ["O", 0.0727, 0.3272, 0.4669], ["O", 0.3195, 0.8993, 0.9881], ["O", 0.6615, 0.8502, 0.059], ["O", 0.6979, 0.8948, 0.8549], ["O", 0.248, 0.1922, 0.3543], ["O", 0.8512, 0.5006, 0.9922], ["O", 0.7075, 0.6733, 0.935], ["Si", 0.4677, 0.6974, 0.6669], ["Sc", 0.1493, 0.0806, 0.306], ["O", 0.2308, 0.927, 0.2553], ["O", 0.3683, 0.8005, 0.3963], ["Sc", 0.889, 0.3496, 0.0513], ["Si", 0.5459, 0.9933, 0.3713], ["Si", 0.2728, 0.3645, 0.9365], ["Si", 0.4975, 0.7551, 0.4164], ["O", 0.682, 0.2399, 0.5901], ["O", 0.6354, 0.9307, 0.6482], ["O", 0.0821, 0.2479, 0.6683], ["O", 0.843, 0.3533, 0.2081]]}, "run_times": ["r²SCAN and HSE06 on the channel's crystal in our DFT code (8 atoms): 26 s on 16 vCPUs (Intel Xeon).", "melt, quench and vibrations of the glass with PET-MAD, 6 runs (116 atoms): 1,742 to 3,213 s each on 4 vCPUs (AMD EPYC, Intel Xeon).", "r²SCAN relaxation of the glass in our DFT code, 6 runs (116 atoms): 104 to 599 s each on 16 vCPUs (AMD EPYC, Intel Xeon).", "levels of the glass in our DFT code, once with HSE06 and twice with dielectric-dependent PBE0, 6 runs (116 atoms): 260 to 508 s each on 16 vCPUs (AMD EPYC, Intel Xeon).", "melt and quench of the insulator on the channel with PET-MAD, 10 runs (220 atoms): 577 to 1,751 s each on 16 vCPUs (AMD EPYC, Intel Xeon).", "r²SCAN relaxation of the stack in our DFT code, 10 runs (220 atoms): 93 to 541 s each on 16 vCPUs (AMD EPYC, Intel Xeon)."]}